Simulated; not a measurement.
{"material": "amorphous Ti₀.₉P₀.₁O₂.₀₅ on InP", "family": "amorphous insulators on silicon, germanium and other cubic channels", "design": {"channel": "InP", "host": "Ti", "guest": "P", "share": 0.1, "nitrogen": 0}, "what": "one periodic stack of amorphous Ti₀.₉P₀.₁O₂.₀₅ and InP(001), with two interfaces", "formula": "In48Ti40O102P44", "method": "A stack is periodic, with two abrupt interfaces on InP(001), and has no native oxide, interlayer, hydrogen or fixed charge. Both of the channel's faces end in In. The insulator has just enough extra anions to take the electrons of the faces' cut bonds. The insulator was melted and quenched between the faces by the learned potential PET-MAD, with every mass set to 25 u, under restraints that keep the channel whole, its back bonds free of anions, the anions apart and the film unpolarised. Then r²SCAN relaxed it for up to about eight steps at one k-point, with the channel's inner planes held, and lined up the two sides by the potentials at their atoms. The insulator's edges are medians over 6 cells of the glass alone, which PET-MAD quenched and r²SCAN relaxed. They are from PBE0 with 1/ε∞ of exact exchange, in one snapshot of PET-MAD's zero-point and 300 K vibrations. The channel's edges are HSE06's at r²SCAN's lattice, with the valence edge raised as spin–orbit coupling raises r²SCAN's. The code is our DFT code, but for the channel's lattice and spin–orbit shift and the glass's ε∞, which are VASP's.", "check_against_measurements": {"summary": "This method failed its check, against internal photoemission from one group on 12 channels and photoemission from seven groups on silicon. Between channels, a change in the insulator's conduction edge over the channel's valence edge was 0.68 eV off (root mean square), where 0.5 was allowed and predicting no change gives 0.70. A change of insulator was 0.69 eV off for electrons, against 0.64, and 0.87 for holes, against 0.92. Without silica, both were about twice as far off as predicting no change. Against internal photoemission, the conduction edges of insulators other than silica lay 0.5 eV too low on silicon, on average, and 0.5 eV too high on germanium. Barriers for holes were 0.7 eV too high on average, and Al₂O₃'s and HfO₂'s on silicon 0.9 to 2.3 eV too high. Nine of the alloy channels weren't compared, SiGe among them. The channel's gap, which the barrier for electrons subtracts, is unchecked, as are the density, the permittivity and the bonds.", "properties": {}}, "caveats": ["The potential feels no long-range field, and it sets where the ions near the interface end up, and so the interface's dipole. Melting eight pairs again in r²SCAN moved their mean barriers by up to 0.7 eV, and the standard errors leave that out.", "A stack has a gap if r²SCAN gives it over 0.3 eV at its one k-point. The others are averaged in, and the mean is unsound if they are the majority.", "By our own rule, a cell is partly crystallised if its cations' strongest Bragg peak is over half a perfect crystal's. Glassy ones have 0.15 to 0.4 of it, and some lie between.", "The hybrid's gaps of these glasses can miss those of real films by about 2 eV either way. Silica's is 9.9 eV against a measured 8.9 (Afanas'ev and Stesmans, 2000)."], "this_stack": {"electron_barrier_ev": 1.519, "hole_barrier_ev": 2.264, "r2scan_gap_at_one_k_point_ev": 1.727}, "mean_of_all_stacks": {"electron_barrier_ev": 1.462, "hole_barrier_ev": 2.32, "percent_with_a_gap": 100.0}, "partly_crystallised": false, "strongest_bragg_peak_of_the_cations": 0.165, "mean_atom_of_the_channel_faces": {"bonds_to_insulator_anions": 2.688, "bonds_to_insulator_cations": 0.5, "bonds_along_the_face": 0.0, "share_with_under_four_bonds": 0.0}, "largest_force_left_ev_angstrom": 0.228, "quench_ps": 13.8, "structure_from_learned_potential": {"lattice_angstrom": [[11.81, 0.0, 0.0], [0.0, 11.81, 0.0], [0.0, 0.0, 31.697]], "sites_fractional": [["In", 0.0101, 0.0416, 0.472], ["In", 0.2476, 0.2283, 0.453], ["In", 0.9589, 0.4691, 0.4538], ["In", 0.2437, 0.7713, 0.4679], ["In", 0.4911, 0.0182, 0.4679], ["In", 0.7311, 0.259, 0.466], ["In", 0.4617, 0.4971, 0.4822], ["In", 0.6974, 0.7188, 0.4637], ["P", 0.1169, 0.3645, 0.4144], ["P", 0.3807, 0.1159, 0.4088], ["P", 0.1106, 0.8845, 0.4207], ["P", 0.362, 0.6236, 0.4253], ["P", 0.6087, 0.3934, 0.4228], ["P", 0.8637, 0.1297, 0.4214], ["P", 0.6126, 0.8799, 0.4223], ["P", 0.8572, 0.628, 0.4199], ["In", 0.9897, 0.2396, 0.3704], ["In", 0.2419, 0.9901, 0.3712], ["In", 0.9988, 0.752, 0.3738], ["In", 0.2487, 0.4994, 0.3734], ["In", 0.5062, 0.258, 0.3726], ["In", 0.7477, 0.9973, 0.3742], ["In", 0.4909, 0.7452, 0.375], ["In", 0.7401, 0.4938, 0.372], ["P", 0.125, 0.125, 0.326], ["P", 0.375, 0.375, 0.326], ["P", 0.125, 0.625, 0.326], ["P", 0.375, 0.875, 0.326], ["P", 0.625, 0.125, 0.326], ["P", 0.875, 0.375, 0.326], ["P", 0.625, 0.625, 0.326], ["P", 0.875, 0.875, 0.326], ["In", 0.0, 0.0, 0.2794], ["In", 0.25, 0.25, 0.2794], ["In", 0.0, 0.5, 0.2794], ["In", 0.25, 0.75, 0.2794], ["In", 0.5, 0.0, 0.2794], ["In", 0.75, 0.25, 0.2794], ["In", 0.5, 0.5, 0.2794], ["In", 0.75, 0.75, 0.2794], ["P", 0.125, 0.375, 0.2329], ["P", 0.375, 0.125, 0.2329], ["P", 0.125, 0.875, 0.2329], ["P", 0.375, 0.625, 0.2329], ["P", 0.625, 0.375, 0.2329], ["P", 0.875, 0.125, 0.2329], ["P", 0.625, 0.875, 0.2329], ["P", 0.875, 0.625, 0.2329], ["In", 0.0, 0.25, 0.1863], ["In", 0.25, 0.0, 0.1863], ["In", 0.0, 0.75, 0.1863], ["In", 0.25, 0.5, 0.1863], ["In", 0.5, 0.25, 0.1863], ["In", 0.75, 0.0, 0.1863], ["In", 0.5, 0.75, 0.1863], ["In", 0.75, 0.5, 0.1863], ["P", 0.125, 0.125, 0.1397], ["P", 0.375, 0.375, 0.1397], ["P", 0.125, 0.625, 0.1397], ["P", 0.375, 0.875, 0.1397], ["P", 0.625, 0.125, 0.1397], ["P", 0.875, 0.375, 0.1397], ["P", 0.625, 0.625, 0.1397], ["P", 0.875, 0.875, 0.1397], ["In", 0.9992, 0.0032, 0.0956], ["In", 0.2459, 0.2521, 0.0916], ["In", 0.002, 0.5018, 0.0905], ["In", 0.2586, 0.7429, 0.0925], ["In", 0.5018, 0.9944, 0.091], ["In", 0.7412, 0.2583, 0.0964], ["In", 0.5004, 0.5005, 0.0924], ["In", 0.747, 0.7526, 0.0917], ["P", 0.1227, 0.3738, 0.0413], ["P", 0.3724, 0.1238, 0.045], ["P", 0.1349, 0.8833, 0.0529], ["P", 0.3751, 0.6157, 0.0424], ["P", 0.6388, 0.3892, 0.0479], ["P", 0.8628, 0.1251, 0.0556], ["P", 0.6194, 0.8632, 0.0416], ["P", 0.8829, 0.6393, 0.0424], ["In", 0.9595, 0.2621, 0.0066], ["In", 0.2475, 0.99, 0.9975], ["In", 0.0147, 0.777, 0.0006], ["In", 0.2637, 0.4825, 0.9897], ["In", 0.5026, 0.2606, 0.0085], ["In", 0.7529, 0.0055, 0.0025], ["In", 0.5177, 0.7035, 0.9895], ["In", 0.7686, 0.519, 0.9914], ["O", 0.644, 0.7391, 0.9391], ["O", 0.5314, 0.5971, 0.8792], ["O", 0.5673, 0.6425, 0.5015], ["O", 0.5443, 0.1777, 0.8449], ["O", 0.5901, 0.1756, 0.4926], ["O", 0.4694, 0.3916, 0.8744], ["O", 0.0119, 0.7058, 0.9327], ["O", 0.1857, 0.0396, 0.8757], ["O", 0.0353, 0.1264, 0.9724], ["O", 0.0054, 0.1887, 0.5135], ["O", 0.1822, 0.6842, 0.7941], ["Ti", 0.091, 0.7563, 0.5605], ["Ti", 0.446, 0.325, 0.7421], ["O", 0.9939, 0.7356, 0.7658], ["O", 0.191, 0.9708, 0.6645], ["Ti", 0.728, 0.0408, 0.6051], ["O", 0.3598, 0.8947, 0.4913], ["Ti", 0.2017, 0.3445, 0.6158], ["O", 0.5602, 0.9823, 0.791], ["O", 0.8622, 0.3603, 0.494], ["O", 0.8411, 0.3637, 0.9728], ["O", 0.0988, 0.4216, 0.6484], ["O", 0.5333, 0.3971, 0.5332], ["Ti", 0.4153, 0.9007, 0.9098], ["O", 0.0093, 0.5866, 0.7027], ["Ti", 0.9164, 0.2597, 0.8446], ["O", 0.1657, 0.7963, 0.7133], ["Ti", 0.2662, 0.9448, 0.8409], ["Ti", 0.2184, 0.821, 0.6593], ["O", 0.3732, 0.9768, 0.9544], ["O", 0.1457, 0.8962, 0.8125], ["O", 0.9164, 0.9242, 0.5038], ["Ti", 0.7855, 0.5168, 0.8069], ["Ti", 0.4629, 0.244, 0.522], ["O", 0.6185, 0.2041, 0.6723], ["O", 0.7992, 0.3264, 0.6507], ["O", 0.9975, 0.646, 0.8514], ["O", 0.155, 0.8729, 0.5289], ["O", 0.4238, 0.7524, 0.935], ["O", 0.5766, 0.8786, 0.8854], ["Ti", 0.5044, 0.4281, 0.932], ["Ti", 0.4937, 0.501, 0.8298], ["O", 0.7084, 0.5313, 0.6749], ["O", 0.9151, 0.6031, 0.6333], ["O", 0.29, 0.1749, 0.8183], ["O", 0.4024, 0.3755, 0.9759], ["O", 0.1787, 0.206, 0.6352], ["O", 0.9202, 0.1082, 0.8278], ["O", 0.3668, 0.5347, 0.9313], ["O", 0.5374, 0.8234, 0.583], ["O", 0.3199, 0.4488, 0.6258], ["Ti", 0.0699, 0.5675, 0.6438], ["O", 0.1272, 0.7991, 0.613], ["Ti", 0.8365, 0.7361, 0.6206], ["Ti", 0.3631, 0.65, 0.8952], ["O", 0.5032, 0.9436, 0.7037], ["O", 0.1132, 0.9394, 0.9538], ["O", 0.8591, 0.1238, 0.6287], ["Ti", 0.119, 0.6693, 0.736], ["O", 0.3966, 0.0995, 0.5174], ["O", 0.6002, 0.9982, 0.6349], ["P", 0.6712, 0.8546, 0.9192], ["O", 0.8661, 0.3894, 0.8149], ["Ti", 0.5326, 0.6554, 0.727], ["Ti", 0.336, 0.6783, 0.7828], ["Ti", 0.1753, 0.5207, 0.5389], ["O", 0.919, 0.9368, 0.9811], ["O", 0.262, 0.5825, 0.736], ["O", 0.5786, 0.3806, 0.7215], ["Ti", 0.8463, 0.6048, 0.6979], ["Ti", 0.8265, 0.8837, 0.5444], ["O", 0.5107, 0.5932, 0.5863], ["O", 0.3912, 0.2849, 0.5751], ["O", 0.0589, 0.456, 0.5064], ["O", 0.5787, 0.2871, 0.9485], ["O", 0.0618, 0.2753, 0.8593], ["Ti", 0.6467, 0.3522, 0.6704], ["Ti", 0.5733, 0.0263, 0.8443], ["Ti", 0.2563, 0.0754, 0.6319], ["Ti", 0.4413, 0.4295, 0.5804], ["O", 0.5624, 0.4188, 0.6275], ["O", 0.4576, 0.1757, 0.732], ["P", 0.1272, 0.6398, 0.9388], ["O", 0.7243, 0.7773, 0.5255], ["O", 0.6399, 0.4777, 0.8132], ["Ti", 0.4983, 0.8736, 0.7572], ["Ti", 0.412, 0.2543, 0.8458], ["O", 0.3313, 0.5015, 0.538], ["Ti", 0.6826, 0.5817, 0.9035], ["O", 0.1166, 0.5136, 0.9494], ["O", 0.9349, 0.7621, 0.5676], ["O", 0.8187, 0.6099, 0.9312], ["O", 0.8083, 0.8928, 0.6083], ["Ti", 0.3182, 0.5197, 0.6839], ["O", 0.9038, 0.3021, 0.5844], ["Ti", 0.8737, 0.9899, 0.8602], ["Ti", 0.9851, 0.3197, 0.5341], ["O", 0.3344, 0.3804, 0.7086], ["Ti", 0.8955, 0.7031, 0.8851], ["O", 0.1747, 0.6985, 0.9788], ["O", 0.3012, 0.8326, 0.8785], ["O", 0.594, 0.5457, 0.9645], ["O", 0.4117, 0.7434, 0.7286], ["Ti", 0.265, 0.9938, 0.5232], ["O", 0.4258, 0.3624, 0.7995], ["O", 0.3081, 0.2518, 0.8909], ["O", 0.6778, 0.4325, 0.9075], ["O", 0.7329, 0.0101, 0.5501], ["O", 0.4184, 0.0042, 0.8634], ["O", 0.3763, 0.832, 0.7961], ["O", 0.9493, 0.0265, 0.9108], ["O", 0.9348, 0.8465, 0.8474], ["O", 0.1834, 0.0831, 0.4855], ["Ti", 0.5162, 0.8581, 0.6414], ["P", 0.8192, 0.2426, 0.6141], ["Ti", 0.7421, 0.278, 0.937], ["O", 0.3982, 0.1099, 0.6497], ["O", 0.2057, 0.6301, 0.6615], ["O", 0.7744, 0.6239, 0.8539], ["O", 0.3771, 0.3187, 0.4828], ["O", 0.6101, 0.768, 0.754], ["O", 0.5801, 0.7319, 0.6649], ["O", 0.1377, 0.3603, 0.5646], ["O", 0.8185, 0.7446, 0.6793], ["O", 0.4644, 0.5651, 0.6789], ["Ti", 0.593, 0.5832, 0.6384], ["O", 0.2589, 0.027, 0.5786], ["Ti", 0.5108, 0.097, 0.6855], ["O", 0.7075, 0.6634, 0.6004], ["O", 0.8245, 0.2528, 0.889], ["Ti", 0.0516, 0.7684, 0.8151], ["O", 0.3602, 0.6046, 0.8359], ["O", 0.3668, 0.8348, 0.6424], ["Ti", 0.1933, 0.188, 0.863], ["O", 0.2003, 0.6556, 0.8996], ["O", 0.7585, 0.1527, 0.9652], ["O", 0.1086, 0.5928, 0.5841], ["O", 0.7087, 0.2089, 0.5912], ["P", 0.0044, 0.0103, 0.9539], ["O", 0.6582, 0.9515, 0.9498], ["O", 0.7903, 0.8429, 0.9006], ["O", 0.7264, 0.0209, 0.8552], ["O", 0.4745, 0.5758, 0.7721], ["O", 0.1625, 0.6618, 0.5124], ["Ti", 0.5965, 0.7036, 0.5572], ["O", 0.8049, 0.5723, 0.7528]]}, "structure_after_r2scan": {"lattice_angstrom": [[11.81, 0.0, 0.0], [0.0, 11.81, 0.0], [0.0, 0.0, 31.697]], "sites_fractional": [["In", 0.0321, 0.0324, 0.4698], ["In", 0.2344, 0.2285, 0.4646], ["In", 0.9668, 0.4748, 0.4553], ["In", 0.2604, 0.7661, 0.4646], ["In", 0.4996, 0.0209, 0.4651], ["In", 0.7433, 0.2538, 0.4657], ["In", 0.483, 0.4894, 0.4802], ["In", 0.704, 0.7197, 0.4639], ["P", 0.1252, 0.372, 0.4168], ["P", 0.3708, 0.1249, 0.4135], ["P", 0.1216, 0.8792, 0.4201], ["P", 0.3764, 0.619, 0.4241], ["P", 0.6178, 0.387, 0.4228], ["P", 0.876, 0.1247, 0.4223], ["P", 0.6199, 0.8799, 0.4219], ["P", 0.8609, 0.6288, 0.4199], ["In", 0.9968, 0.246, 0.3722], ["In", 0.2475, 0.9952, 0.3713], ["In", 0.0006, 0.7527, 0.3735], ["In", 0.2522, 0.5018, 0.3732], ["In", 0.5024, 0.2552, 0.3737], ["In", 0.753, 0.0003, 0.3741], ["In", 0.4961, 0.7478, 0.3744], ["In", 0.7434, 0.496, 0.372], ["P", 0.125, 0.125, 0.326], ["P", 0.375, 0.375, 0.326], ["P", 0.125, 0.625, 0.326], ["P", 0.375, 0.875, 0.326], ["P", 0.625, 0.125, 0.326], ["P", 0.875, 0.375, 0.326], ["P", 0.625, 0.625, 0.326], ["P", 0.875, 0.875, 0.326], ["In", 0.0, 0.0, 0.2794], ["In", 0.25, 0.25, 0.2794], ["In", 0.0, 0.5, 0.2794], ["In", 0.25, 0.75, 0.2794], ["In", 0.5, 0.0, 0.2794], ["In", 0.75, 0.25, 0.2794], ["In", 0.5, 0.5, 0.2794], ["In", 0.75, 0.75, 0.2794], ["P", 0.125, 0.375, 0.2329], ["P", 0.375, 0.125, 0.2329], ["P", 0.125, 0.875, 0.2329], ["P", 0.375, 0.625, 0.2329], ["P", 0.625, 0.375, 0.2329], ["P", 0.875, 0.125, 0.2329], ["P", 0.625, 0.875, 0.2329], ["P", 0.875, 0.625, 0.2329], ["In", 0.0, 0.25, 0.1863], ["In", 0.25, 0.0, 0.1863], ["In", 0.0, 0.75, 0.1863], ["In", 0.25, 0.5, 0.1863], ["In", 0.5, 0.25, 0.1863], ["In", 0.75, 0.0, 0.1863], ["In", 0.5, 0.75, 0.1863], ["In", 0.75, 0.5, 0.1863], ["P", 0.125, 0.125, 0.1397], ["P", 0.375, 0.375, 0.1397], ["P", 0.125, 0.625, 0.1397], ["P", 0.375, 0.875, 0.1397], ["P", 0.625, 0.125, 0.1397], ["P", 0.875, 0.375, 0.1397], ["P", 0.625, 0.625, 0.1397], ["P", 0.875, 0.875, 0.1397], ["In", 0.0048, 0.9987, 0.0957], ["In", 0.2507, 0.2479, 0.0914], ["In", 0.0046, 0.4991, 0.0906], ["In", 0.2599, 0.7419, 0.0929], ["In", 0.5031, 0.9929, 0.0912], ["In", 0.7462, 0.2539, 0.0956], ["In", 0.5008, 0.4987, 0.0916], ["In", 0.7487, 0.7512, 0.0916], ["P", 0.1255, 0.369, 0.0413], ["P", 0.3801, 0.1231, 0.0435], ["P", 0.1433, 0.8849, 0.0516], ["P", 0.3725, 0.6157, 0.0421], ["P", 0.6414, 0.3858, 0.0477], ["P", 0.8737, 0.1235, 0.0548], ["P", 0.6213, 0.8641, 0.0411], ["P", 0.8867, 0.6375, 0.0421], ["In", 0.9645, 0.2618, 0.0045], ["In", 0.2577, 0.9925, 0.9962], ["In", 0.0186, 0.7769, 0.0022], ["In", 0.2652, 0.4768, 0.991], ["In", 0.5203, 0.2485, 0.0048], ["In", 0.7576, 0.0075, 0.0045], ["In", 0.5192, 0.7051, 0.9914], ["In", 0.7703, 0.509, 0.9942], ["O", 0.6542, 0.7452, 0.9433], ["O", 0.5281, 0.5807, 0.8829], ["O", 0.5854, 0.6321, 0.5033], ["O", 0.544, 0.1581, 0.8488], ["O", 0.6008, 0.17, 0.4906], ["O", 0.4571, 0.3866, 0.8753], ["O", 0.0092, 0.6867, 0.9171], ["O", 0.1945, 0.023, 0.849], ["O", 0.9932, 0.1373, 0.959], ["O", 0.0534, 0.2146, 0.4947], ["O", 0.1775, 0.6378, 0.7846], ["Ti", 0.1193, 0.7431, 0.5619], ["Ti", 0.4907, 0.3057, 0.7431], ["O", 0.9933, 0.6894, 0.7486], ["O", 0.2335, 0.9655, 0.6685], ["Ti", 0.7529, 0.0195, 0.6064], ["O", 0.3785, 0.8855, 0.4897], ["Ti", 0.2482, 0.315, 0.6], ["O", 0.5492, 0.9734, 0.7892], ["O", 0.8735, 0.3556, 0.4947], ["O", 0.8407, 0.3561, 0.9716], ["O", 0.1277, 0.3818, 0.632], ["O", 0.5554, 0.3836, 0.5339], ["Ti", 0.418, 0.8854, 0.9087], ["O", 0.0255, 0.5324, 0.6975], ["Ti", 0.917, 0.2357, 0.851], ["O", 0.1843, 0.7644, 0.71], ["Ti", 0.269, 0.8934, 0.8343], ["Ti", 0.2435, 0.816, 0.6598], ["O", 0.3843, 0.9631, 0.9537], ["O", 0.1407, 0.8308, 0.8139], ["O", 0.9398, 0.9327, 0.5088], ["Ti", 0.8064, 0.504, 0.8144], ["Ti", 0.4756, 0.2368, 0.5217], ["O", 0.6564, 0.187, 0.6708], ["O", 0.8383, 0.309, 0.6456], ["O", 0.9619, 0.605, 0.8352], ["O", 0.1802, 0.8598, 0.5325], ["O", 0.4302, 0.7392, 0.9344], ["O", 0.5824, 0.88, 0.8899], ["Ti", 0.5004, 0.4286, 0.9328], ["Ti", 0.5084, 0.4877, 0.8288], ["O", 0.7474, 0.5168, 0.6772], ["O", 0.956, 0.5851, 0.6206], ["O", 0.2904, 0.2223, 0.816], ["O", 0.4091, 0.3738, 0.9791], ["O", 0.2069, 0.1752, 0.6144], ["O", 0.9204, 0.0927, 0.8264], ["O", 0.3625, 0.5275, 0.9338], ["O", 0.5662, 0.806, 0.5849], ["O", 0.3501, 0.4336, 0.6242], ["Ti", 0.0925, 0.5238, 0.6384], ["O", 0.151, 0.7857, 0.6159], ["Ti", 0.8733, 0.7132, 0.6196], ["Ti", 0.3657, 0.6375, 0.8944], ["O", 0.5101, 0.9301, 0.701], ["O", 0.1301, 0.9794, 0.9495], ["O", 0.8888, 0.1018, 0.6275], ["Ti", 0.1476, 0.6238, 0.7245], ["O", 0.4133, 0.0918, 0.5201], ["O", 0.6245, 0.9794, 0.6378], ["P", 0.6863, 0.8527, 0.9195], ["O", 0.8736, 0.3689, 0.8227], ["Ti", 0.5484, 0.6484, 0.7273], ["Ti", 0.3421, 0.652, 0.7805], ["Ti", 0.2011, 0.5159, 0.5354], ["O", 0.936, 0.9336, 0.9784], ["O", 0.2948, 0.5515, 0.7347], ["O", 0.6221, 0.3604, 0.7223], ["Ti", 0.8873, 0.6009, 0.7114], ["Ti", 0.8501, 0.8711, 0.5456], ["O", 0.5405, 0.578, 0.5888], ["O", 0.4014, 0.2815, 0.5743], ["O", 0.0537, 0.4707, 0.5125], ["O", 0.5642, 0.281, 0.9417], ["O", 0.0619, 0.2489, 0.8662], ["Ti", 0.6892, 0.3357, 0.6699], ["Ti", 0.5713, 0.0093, 0.8432], ["Ti", 0.2964, 0.059, 0.6296], ["Ti", 0.4678, 0.434, 0.5783], ["O", 0.6018, 0.4053, 0.6295], ["O", 0.5023, 0.1568, 0.7329], ["P", 0.1227, 0.635, 0.9329], ["O", 0.7517, 0.7602, 0.5258], ["O", 0.656, 0.4661, 0.8189], ["Ti", 0.4983, 0.8645, 0.7543], ["Ti", 0.4179, 0.2485, 0.8501], ["O", 0.3625, 0.5011, 0.5374], ["Ti", 0.6817, 0.578, 0.9107], ["O", 0.1127, 0.5197, 0.955], ["O", 0.9651, 0.7531, 0.5655], ["O", 0.8182, 0.6003, 0.9341], ["O", 0.8374, 0.8765, 0.6082], ["Ti", 0.3548, 0.4871, 0.6814], ["O", 0.9394, 0.2666, 0.5785], ["Ti", 0.8758, 0.9639, 0.8528], ["Ti", 0.0051, 0.3206, 0.5284], ["O", 0.3784, 0.3541, 0.7071], ["Ti", 0.8887, 0.6912, 0.8772], ["O", 0.1613, 0.7218, 0.9669], ["O", 0.3035, 0.8036, 0.8794], ["O", 0.592, 0.5476, 0.9668], ["O", 0.4222, 0.7274, 0.7273], ["Ti", 0.2939, 0.9745, 0.5263], ["O", 0.4658, 0.3496, 0.7989], ["O", 0.3185, 0.2033, 0.8925], ["O", 0.6789, 0.4262, 0.9125], ["O", 0.7438, 0.9883, 0.552], ["O", 0.416, 0.9713, 0.8584], ["O", 0.3672, 0.8149, 0.7921], ["O", 0.958, 0.9921, 0.9031], ["O", 0.928, 0.8139, 0.8357], ["O", 0.2014, 0.0638, 0.4931], ["Ti", 0.5399, 0.8368, 0.6429], ["P", 0.8528, 0.2193, 0.6106], ["Ti", 0.7317, 0.2738, 0.9384], ["O", 0.4279, 0.1192, 0.6498], ["O", 0.2173, 0.583, 0.6664], ["O", 0.7593, 0.6165, 0.8578], ["O", 0.3855, 0.3119, 0.485], ["O", 0.6173, 0.7679, 0.754], ["O", 0.6099, 0.7164, 0.6682], ["O", 0.1803, 0.348, 0.55], ["O", 0.8628, 0.7222, 0.6775], ["O", 0.4975, 0.5461, 0.6809], ["Ti", 0.6358, 0.5643, 0.642], ["O", 0.3214, 0.9765, 0.5842], ["Ti", 0.5428, 0.0849, 0.6831], ["O", 0.7377, 0.645, 0.6015], ["O", 0.8169, 0.2234, 0.8943], ["Ti", 0.0397, 0.718, 0.8028], ["O", 0.3661, 0.5927, 0.8337], ["O", 0.3923, 0.799, 0.6441], ["Ti", 0.2004, 0.1732, 0.8577], ["O", 0.2009, 0.6255, 0.8948], ["O", 0.7103, 0.1653, 0.978], ["O", 0.1566, 0.5815, 0.5834], ["O", 0.74, 0.1885, 0.5892], ["P", 0.0052, 0.0128, 0.9476], ["O", 0.704, 0.9571, 0.9452], ["O", 0.7943, 0.8253, 0.8943], ["O", 0.729, 0.9941, 0.8465], ["O", 0.4947, 0.5689, 0.7737], ["O", 0.1843, 0.6544, 0.5094], ["Ti", 0.625, 0.6875, 0.5587], ["O", 0.8141, 0.555, 0.7599]]}, "definitions": "The barrier for holes is the channel's valence edge less the insulator's, and that for electrons is the insulator's conduction edge less the channel's. By our own rule, the glass's valence edge passes over one filled level for every 20 anions, which in oxides usually puts it 0.2 to 0.7 eV under the highest, and with nitrogen can put it further. Its conduction edge passes over up to as many empty levels that are spread over fewer than ten atoms.", "run_times": ["r²SCAN and HSE06 on the channel's crystal in our DFT code (8 atoms): 28 s on 16 vCPUs (AMD EPYC).", "melt, quench and vibrations of the glass with PET-MAD, 6 runs (107 atoms): 1,741 to 2,108 s each on 4 vCPUs (AMD EPYC).", "r²SCAN relaxation of the glass in our DFT code, 6 runs (107 atoms): 352 to 681 s each on 16 vCPUs (AMD EPYC, Intel Xeon).", "levels of the glass in our DFT code, once with HSE06 and twice with dielectric-dependent PBE0, 6 runs (107 atoms): 315 to 547 s each on 16 vCPUs (AMD EPYC, Intel Xeon).", "melt and quench of the insulator on the channel with PET-MAD, 10 runs (234 atoms): 534 to 1,505 s each on 16 vCPUs (AMD EPYC, Intel Xeon).", "r²SCAN relaxation of the stack in our DFT code, 10 runs (234 atoms): 220 to 837 s each on 16 vCPUs (AMD EPYC, Intel Xeon)."]}